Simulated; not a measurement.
{"formula": "K2TeSe3", "space_group": "P2_1/c", "property": "electric field gradients and quadrupole couplings", "method": {"name": "r²SCAN+rVV10", "program": "dft", "known_error": "In our tests on 74 crystals, 83 quadrupole couplings of various elements lay typically 10% from the measured ones, and within 25% four times in five, though small ones can be far off."}, "notes": ["The gradients are for atoms at rest. Vzz is the tensor's principal value of largest size. A coupling is the size of eQVzz/h, for the isotope's tabulated quadrupole moment Q (Stone, IAEA, INDC(NDS)-0833, 2021). A site's number counts its element's sites in the structure's order.", "Spin–orbit coupling is left out, which can move the gradients at and beside Te. In our tests it moved some heavy elements' by next to nothing, and Bi's in Bi₂Se₃ by over half.", "The remaining notes are on the crystal's structure and ground state.", "The gap in r²SCAN+rVV10 is typically 20 to 30% too narrow, by our tests."], "structure": {"cell": {"a": 10.028, "b": 6.551, "c": 13.052, "beta": 105.22}, "sites": [["K", "4e", 0.0095, 0.2449, 0.1253], ["K", "4e", 0.3349, 0.2371, 0.4508], ["Te", "4e", 0.2868, 0.718, 0.1659], ["Se", "4e", 0.0278, 0.7424, 0.1319], ["Se", "4e", 0.3238, 0.7368, 0.4844], ["Se", "4e", 0.3441, 0.1513, 0.7032]], "relaxed_in": "r²SCAN+rVV10", "starting_structure": "a calculated one from the Materials Project"}, "values": {"sites": {"K1": {"Vzz_1e21_V_per_m2": 0.61, "asymmetry": 0.32, "Vzz_axis": "at 74° to its shortest bond (to Se)", "isotope": "39K", "quadrupole_coupling_size_MHz": 0.883, "highest_NQR_line_MHz": 0.449}, "K2": {"Vzz_1e21_V_per_m2": -1.33, "asymmetry": 0.55, "Vzz_axis": "at 44° to its shortest bond (to Se)", "isotope": "39K", "quadrupole_coupling_size_MHz": 1.94, "highest_NQR_line_MHz": 1.02}, "Te": {"Vzz_1e21_V_per_m2": -33.2, "asymmetry": 0.14}, "Se1": {"Vzz_1e21_V_per_m2": 48.4, "asymmetry": 0.03}, "Se2": {"Vzz_1e21_V_per_m2": 52.1, "asymmetry": 0.02}, "Se3": {"Vzz_1e21_V_per_m2": 51.1, "asymmetry": 0.06}}}, "ground_state": {"method": "r²SCAN+rVV10", "program": "dft", "energy_above_hull_meV_per_atom": 8, "magnetic_order": "none"}, "run_times": {"this_property": ["r²SCAN+rVV10 single point with electric field gradients (24 atoms, 50 k-points): 17 s on 16 vCPUs (AMD EPYC)."]}}